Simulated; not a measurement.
{"formula": "HfTi3N2", "space_group": "C2/m", "property": "relaxed structure and formation energy", "method": {"name": "r²SCAN", "program": "dft", "known_error": "On compounds other than oxides and halides in our tests, it missed measured formation enthalpies by 0.06 eV per atom and volumes by 1.6% on average. Its competing phases and elements may have used any of our builds. Put on one zero, their energies agreed within 0.13 meV per atom in nine of ten, but about one magnetic run in fifty ended in another state."}, "notes": ["A learned potential took the relaxation's first steps, and DFT finished it. No distortion of lower symmetry was looked for, except any that an order of spins or orbitals brings, so the crystal may be unstable against one.", "The values with spin–orbit coupling rest on a further run, with no atom moved. All the others leave it out.", "The hull is built from a list of measured and predicted phases of these elements, in the same method. Most of those were relaxed by a learned potential and then loosely by DFT, which in a few left the potential's cell as it was.", "In our tests the cohesive energies of 22 transition metals missed by 0.4 eV per atom on average, and a compound carries its elements' errors in proportion.", "The states at the Fermi level are averaged over about 0.1 eV.", "A label such as Ti1 counts that element's sites, in the structure's order.", "The formation energy is relative to hcp Hf, ω-Ti (lower in r²SCAN than its usual form) and N₂ molecules."], "values": {"formation_energy_eV_per_atom": -1.325, "energy_above_hull_meV_per_atom": 110, "cohesive_energy_eV_per_atom": 6.32, "band_gap_eV": 0.0, "states_at_fermi_level_per_eV_per_atom": 0.66, "unenhanced_sommerfeld_coefficient_mJ_per_K2_per_mol_of_atoms": 1.55, "density_g_per_cm3": 7.34, "volume_Å3_per_atom": 13.19, "magnetic_order": "none", "formation_energy_with_spin_orbit_eV_per_atom": -1.324, "band_gap_with_spin_orbit_eV": 0.0, "states_at_fermi_level_with_spin_orbit_per_eV_per_atom": 0.66, "dimensions_of_bonding": 3, "is_polar": false, "nearest_neighbours_Å": {"Ti–N": 2.02, "Hf–N": 2.18}, "neighbours": {"Hf": "5 N (1 at 2.18, 2 at 2.23 and 2 at 2.25 Å), 8 Ti at 3.02 to 3.07 Å and 4 Hf (2 at 3.11 and 2 at 3.20 Å)", "Ti1": "2 N at 2.14 Å (93° apart), 11 Ti at 2.82 to 3.11 Å and 1 Hf at 3.05 Å", "Ti2": "2 N at 2.07 Å (171° apart), 7 Ti (2 at 2.82, 3 at 2.91 and 2 at 3.11 Å) and 4 Hf (2 at 3.04 and 2 at 3.07 Å)", "Ti3": "3 N (1 at 2.02 and 2 at 2.11 Å), 9 Ti at 2.91 to 3.24 Å and 3 Hf (2 at 3.02 and 1 at 3.06 Å)", "N1": "3 Ti (1 at 2.07 and 2 at 2.11 Å) and 3 Hf (1 at 2.18 and 2 at 2.25 Å) [NTi₃Hf₃ octahedron, angles 87 to 95°]", "N2": "4 Ti (1 at 2.02, 1 at 2.07 and 2 at 2.14 Å) and 2 Hf at 2.23 Å [NTi₄Hf₂ octahedron, angles 84 to 95°]"}, "lowest_mixture_of_other_formulas": [{"formula": "Ti2N", "space_group": "P4_2/mnm", "share_of_atoms": 0.625, "formation_energy_eV_per_atom": -1.458, "structure_is_from": "the Materials Project"}, {"formula": "HfTi2N2", "space_group": "Immm", "share_of_atoms": 0.208, "formation_energy_eV_per_atom": -1.675, "structure_is_from": "Alexandria"}, {"formula": "Hf3N", "space_group": "P6_322", "share_of_atoms": 0.167, "formation_energy_eV_per_atom": -1.051, "structure_is_from": "Alexandria"}], "energy_above_that_mixture_meV_per_atom": 110}, "structure": {"cell": {"a": 12.756, "b": 3.109, "c": 10.192, "beta": 128.44}, "sites": [["Hf", "4i", 0.1165, 0, 0.4381], ["Ti", "4i", 0.1249, 0, 0.9335], ["Ti", "4i", 0.36, 0, 0.2855], ["Ti", "4i", 0.3689, 0, 0.8043], ["N", "4i", 0.2471, 0, 0.3677], ["N", "4i", 0.4978, 0, 0.2409]], "relaxed_in": "r²SCAN", "before_relaxation": {"source": "a calculated one from the Alexandria database", "space_group": "C2/m", "cell": {"a": 12.859, "b": 3.12, "c": 10.24, "beta": 128.8}, "sites": [["Hf", "4i", 0.1176, 0, 0.4365], ["Ti", "4i", 0.1243, 0, 0.9335], ["Ti", "4i", 0.3614, 0, 0.2877], ["Ti", "4i", 0.3698, 0, 0.8055], ["N", "4i", 0.2475, 0, 0.367], ["N", "4i", 0.4965, 0, 0.2402]]}}, "notes_on_the_results": {"notes": ["Through its 5 N, Hf shares edges with 4 Hf and 4 Ti, and corners with 9 Ti. Through its 2 N, Ti1 shares an edge with 1 Hf, and corners with 2 Hf and 6 Ti (Ti–N–Ti 84 to 95°). Through its 2 N, Ti2 shares corners with 5 Hf and 5 Ti (Ti–N–Ti 84 to 180°). Through its 3 N, Ti3 shares edges with 3 Hf, and corners with 2 Hf and 7 Ti (Ti–N–Ti 88 to 180°).", "Another structure of this formula, one from OQMD in space group Amm2, lies 81 meV per atom below the crystal. That structure has a formation energy of −1.406 eV per atom and 13.1 Å³ per atom, and is listed with 6 atoms in its primitive cell. On its own mesh of k-points, that structure's gap is zero in r²SCAN.", "No lower state came from starting with parallel or opposed spins."]}, "run_times": {"relaxation_and_ground_state": ["The learned potential PET-MAD, first guess at the structure, which DFT may not use (12 atoms): 11 s on 4 vCPUs (AMD EPYC).", "r²SCAN single point, 2 runs (12 atoms): 19 s (216 k-points, light settings) and 32 s (81 k-points, spin-polarised) on 4 vCPUs.", "r²SCAN single point, 10 runs (12 atoms): from 8 s (216 k-points, spin-polarised, light settings) to 15 s (576 k-points) on 16 vCPUs (AMD EPYC), summing to 1.8 min.", "r²SCAN relaxation (12 atoms, 240 k-points, 7 steps): 19 s on 16 vCPUs (AMD EPYC).", "r²SCAN single point with band energies (12 atoms, 300 k-points, bands at 386 k-points): 15 s on 16 vCPUs (AMD EPYC).", "r²SCAN single point with density of states (12 atoms, 135 k-points, 1,080-point k-mesh for the density of states): 8 s on 16 vCPUs (AMD EPYC).", "r²SCAN+SOC single point with density of states (12 atoms, 135 k-points, 1,080-point k-mesh for the density of states): 32 s on 16 vCPUs (AMD EPYC).", "Together these used 53 vCPU-minutes."]}}